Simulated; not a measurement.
{"formula": "RuRhCuSi", "space_group": "F-43m", "property": "relaxed structure and formation energy", "method": {"name": "r²SCAN", "program": "dft", "known_error": "On alloys and other crystals with few anions or none in our tests, it missed measured formation enthalpies by 0.05 eV per atom and volumes by 1.5% on average. Its competing phases and elements may have used any of our builds. Put on one zero, their energies agreed within 0.13 meV per atom in nine of ten, but about one magnetic run in fifty ended in another state."}, "notes": ["A learned potential took the relaxation's first steps, and DFT finished it. No distortion of lower symmetry was looked for, except any that an order of spins or orbitals brings, so the crystal may be unstable against one.", "The hull is built from a list of measured and predicted phases of these elements, in the same method. Most of those were relaxed by a learned potential and then loosely by DFT, which in a few left the potential's cell as it was.", "In our tests the cohesive energies of 22 transition metals missed by 0.4 eV per atom on average, and a compound carries its elements' errors in proportion.", "The states at the Fermi level are averaged over about 0.1 eV.", "The formation energy is relative to hcp Ru, fcc Rh, fcc Cu and diamond Si.", "Our list of phases has no other structure of this formula, so none was compared."], "structure": {"cell": {"a": 5.838}, "sites": [["Ru", "4a", 0, 0, 0], ["Rh", "4b", 0.5, 0.5, 0.5], ["Cu", "4c", 0.25, 0.25, 0.25], ["Si", "4d", 0.75, 0.75, 0.75]], "relaxed_in": "r²SCAN", "before_relaxation": {"source": "a calculated one from the Alexandria database", "space_group": "F-43m", "cell": {"a": 5.901}, "sites": [["Ru", "4a", 0, 0, 0], ["Rh", "4b", 0.5, 0.5, 0.5], ["Cu", "4c", 0.25, 0.25, 0.25], ["Si", "4d", 0.75, 0.75, 0.75]]}}, "values": {"formation_energy_eV_per_atom": -0.391, "energy_above_hull_meV_per_atom": 77, "cohesive_energy_eV_per_atom": 5.47, "band_gap_eV": 0.0, "states_at_fermi_level_per_eV_per_atom": 1.01, "unenhanced_sommerfeld_coefficient_mJ_per_K2_per_mol_of_atoms": 2.38, "density_g_per_cm3": 9.87, "volume_Å3_per_atom": 12.44, "magnetic_order": "none", "dimensions_of_bonding": 3, "is_polar": false, "nearest_neighbours_Å": {"Rh–Cu": 2.53, "Ru–Cu": 2.53, "Ru–Si": 2.53}, "neighbours": {"Ru": "4 Cu at 2.53 Å, 4 Si at 2.53 Å and 6 Rh at 2.92 Å", "Rh": "4 Cu at 2.53 Å, 4 Si at 2.53 Å and 6 Ru at 2.92 Å", "Cu": "4 Ru at 2.53 Å, 4 Rh at 2.53 Å and 6 Si at 2.92 Å", "Si": "4 Ru at 2.53 Å, 4 Rh at 2.53 Å and 6 Cu at 2.92 Å"}, "lowest_mixture_of_other_formulas": [{"formula": "Rh3Si2", "space_group": "P-3m1", "share_of_atoms": 0.417, "formation_energy_eV_per_atom": -0.858, "structure_is_from": "the Materials Project"}, {"formula": "Cu", "share_of_atoms": 0.25}, {"formula": "RuSi", "space_group": "P2_13", "share_of_atoms": 0.167, "formation_energy_eV_per_atom": -0.66, "structure_is_from": "the Materials Project"}, {"formula": "Ru", "share_of_atoms": 0.167}], "energy_above_that_mixture_meV_per_atom": 77}, "notes_on_the_results": {"notes": ["No lower state came from starting with parallel or opposed spins. The first, coarse run had moments, which died in the relaxation."]}, "run_times": {"relaxation_and_ground_state": ["The learned potential PET-MAD, first guess at the structure, which DFT may not use (4 atoms): 14 s on 4 vCPUs (AMD EPYC).", "r²SCAN single point, 13 runs: from 4 s (4 atoms, 9×9×9 k-mesh, light settings) to 18 s (8 atoms, 432 k-points, spin-polarised, light settings) on 4 vCPUs, summing to 2.3 min.", "r²SCAN relaxation, 3 runs (4 atoms, 4 steps): from 10 s (9×9×9 k-mesh, spin-polarised) to 17 s (16×16×16 k-mesh) on 4 vCPUs, summing to 39 s.", "r²SCAN single point with band energies (4 atoms, 1,024 k-points, bands at 145 k-points): 8 s on 4 vCPUs (AMD EPYC).", "Together these used 13 vCPU-minutes."]}}